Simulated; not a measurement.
{"formula": "ZnGa2O4", "space_group": "Fd-3m", "property": "Seebeck coefficient against doping and temperature", "of": {"carriers": "holes"}, "method": {"name": "Boltzmann equation at a constant relaxation time, on r²SCAN's bands with spin–orbit coupling", "program": "The DFT code and BoltzTraP2 26.3.1", "known_error": "In our only tests with gaps over 1 eV in r²SCAN, on three oxides and TiCoSb, whose gaps reach 2.2 eV, it fell short of all 14 measured coefficients, typically by a third."}, "notes": ["BoltzTraP2 interpolated the bands from 101 k-points that symmetry leaves distinct, and misses further points near the edges by about 4 meV.", "Each mass is that of one parabolic band with as many holes and the same conductivity or Seebeck coefficient.", "While one sign of carrier conducts, the coefficient depends on how the relaxation time changes with energy, and not on its length. The second set of values has scattering in proportion to the density of states, which in doped crystals missed measurements by more, nearly always falling short, and sometimes had the wrong sign.", "Doping only moves the Fermi level in the static crystal's bands, which is crude at 10²¹ per cm³. Phonon drag and polarons are left out, and whether the crystal can be so doped or so heated isn't calculated.", "The remaining notes are on the crystal's structure and ground state.", "The gap in r²SCAN is typically 20 to 30% too narrow, by our tests."], "caution": "Some of these results are doubtful; see the notes after them.", "structure": {"origin_choice": 2, "cell": {"a": 8.328}, "sites": [["Zn", "8a", 0.125, 0.125, 0.125], ["Ga", "16d", 0.5, 0.5, 0.5], ["O", "32e", 0.2616, 0.2616, 0.2616]], "relaxed_in": "r²SCAN", "starting_structure": "a calculated one from the Materials Project"}, "values": {"net_doping_per_cm3": [1e+18, 1e+19, 1e+20, 1e+21], "seebeck_coefficient_microvolt_per_K": {"300 K": [795, 597, 399, 203], "600 K": [857, 658, 460, 262], "900 K": [898, 700, 502, 304]}, "seebeck_coefficient_with_scattering_by_density_of_states_microvolt_per_K": {"300 K": [757, 559, 362, 174], "600 K": [837, 639, 441, 245], "900 K": [881, 683, 485, 288]}, "conductivity_over_relaxation_time_1e18_per_ohm_m_s": {"300 K": [0.014, 0.14, 1.4, 13], "600 K": [0.01, 0.1, 1.0, 9.7], "900 K": [0.0082, 0.082, 0.82, 8.0]}, "fermi_level_below_the_valence_band_top_eV": {"300 K": [-0.18, -0.12, -0.06, 0.0], "600 K": [-0.42, -0.3, -0.18, -0.05], "900 K": [-0.67, -0.49, -0.31, -0.13]}, "conductivity_mass_in_electron_masses": {"300 K": [2.0, 2.0, 2.1, 2.2], "600 K": [2.8, 2.8, 2.8, 2.9], "900 K": [3.4, 3.4, 3.4, 3.5]}, "seebeck_mass_in_electron_masses": {"300 K": [10, 10, 10, 9.9], "600 K": [8.3, 8.3, 8.3, 8.1], "900 K": [7.7, 7.7, 7.7, 7.6]}, "highest_power_factor_over_relaxation_time_1e10_W_per_m_K2_s": {"300 K": 54, "600 K": 67, "900 K": 74}, "doping_at_that_power_factor_per_cm3": {"300 K": 1e+21, "600 K": 1e+21, "900 K": 1e+21}, "seebeck_coefficient_at_that_power_factor_microvolt_per_K": {"300 K": 203, "600 K": 262, "900 K": 304}, "gap_of_these_bands_eV": 3.23}, "ground_state": {"method": "r²SCAN", "program": "dft", "energy_above_hull_meV_per_atom": 0, "magnetic_order": "none"}, "notes_on_the_results": {"notes": ["The bands have a gap of 3.23 eV, against a gap of 3.24 eV without spin–orbit coupling.", "Within 0.3 eV of their top, the valence bands have maxima at a point near k = (0.56, 0.56, 0.04) (12 valleys), at L (4 valleys, 0.07 eV lower), at Γ (one valley, 0.18 eV lower), at a point near k = (0.35, 0.13, 0.13) (24 valleys, 0.22 eV lower) and further off at other points. Here k is in the reciprocal axes of the conventional cell. Valleys with a barrier of under 15 meV between them count as one.", "The highest power factor is sought among the dopings of 10¹⁷ to 10²¹ per cm³ that give the coefficient the carriers' own sign, and leave the Fermi level within 0.5 eV of the gap. At 300, 600 and 900 K it is still rising at one of those limits.", "The remaining notes are on the crystal's structure and ground state.", "Learned potentials relaxed some other structures of this formula and put them higher, and DFT didn't calculate them, so one may still be lower."]}, "run_times": {"this_property": ["r²SCAN+SOC single point with band energies, 2 runs (14 atoms, 4×4×4 k-mesh): 11 s (bands at 20 k-points) and 36 s (bands at 107 k-points) on 16 vCPUs (AMD EPYC).", "r²SCAN+SOC single point with band energies (14 atoms, 4×4×4 k-mesh, bands at 10 k-points): 24 s on 4 vCPUs (AMD EPYC).", "BoltzTraP2, band interpolation and Boltzmann transport (14 atoms, 12 bands, 101 irreducible k-points): 7 s on 4 vCPUs (Intel Xeon).", "BoltzTraP2, band interpolation and search for valleys (14 atoms, 12 bands, 101 irreducible k-points): 3 s on 4 vCPUs (Intel Xeon).", "Together these used 15 vCPU-minutes."]}}